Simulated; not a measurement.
{"formula": "SrP2O6", "space_group": "P-1", "property": "effective masses", "method": {"name": "r²SCAN without spin–orbit coupling or phonons, as the bare bands' conductivity masses, averaged over each edge's carriers at 300 K", "program": "The DFT code and BoltzTraP2 26.3.1", "known_error": "We have no test on bands as narrow as its holes', whose masses depend strongly on the functional, and whose real carriers often hop as small polarons, while in our tests the electrons' masses of 12 semiconductors were 8% off HSE06's."}, "notes": ["A carrier's mass is the harmonic mean over directions.", "The distance to the next band is the least at one k-point, among the states within 0.1 eV of the edge.", "Coordinates of k are in the reciprocal axes of the conventional cell.", "The remaining notes are on the crystal's structure and ground state.", "The gap in r²SCAN is typically 20 to 30% too narrow, by our tests."], "caution": "The crystal's structure or ground state is in some doubt; see the notes after the results.", "structure": {"cell": {"a": 5.726, "b": 7.207, "c": 7.432, "alpha": 110.71, "beta": 111.33, "gamma": 94.04}, "sites": [["Sr", "2i", 0.2009, 0.3289, 0.1754], ["P", "2i", 0.1952, 0.3221, 0.6815], ["P", "2i", 0.2472, 0.9408, 0.7233], ["O", "2i", 0.0592, 0.9668, 0.8216], ["O", "2i", 0.0934, 0.8047, 0.4722], ["O", "2i", 0.1749, 0.4571, 0.8793], ["O", "2i", 0.3155, 0.4146, 0.5763], ["O", "2i", 0.3504, 0.1548, 0.7253], ["O", "2i", 0.4707, 0.8558, 0.7978]], "relaxed_in": "r²SCAN", "starting_structure": "a calculated one from the Alexandria database"}, "values": {"electron_mass_mₑ": 0.53, "electron_masses_by_direction_mₑ": {"at 5° from the normal to the ac plane": 0.5, "at 8° from [101]": 0.52, "at 17° from a": 0.56}, "electron_density_of_states_mass_mₑ": 0.52, "effective_density_of_conduction_states_at_300_K_per_cm3": 9.4e+18, "conduction_bottom_at": "Γ", "distance_to_the_next_conduction_band_eV": 1.83, "hole_mass_mₑ": 5.0, "hole_masses_by_direction_mₑ": {"at 19° from b": 2.8, "at 14° from the normal to the ab plane": 5.6, "at 20° from the normal to the bc plane": 16}, "hole_density_of_states_mass_mₑ": 5.7, "effective_density_of_valence_states_at_300_K_per_cm3": 3.4e+20, "valence_top_at": "zone-boundary point k = (0.5, 0, 0)", "distance_to_the_next_valence_band_eV": 0.04}, "ground_state": {"method": "r²SCAN", "program": "dft", "energy_above_hull_meV_per_atom": 34, "magnetic_order": "none"}, "notes_on_the_results": {"notes": ["The remaining notes are on the crystal's structure and ground state.", "The crystal's relaxation moved far from the starting structure.", "The crystal lies 34 meV per atom above another structure of this formula, a measured one (COD 8104077) in space group P2_1/c."]}, "run_times": {"this_property": ["r²SCAN single point with band energies, 5 runs (18 atoms, 36 k-points): from 9 s (bands at 261 k-points) to 18 s (bands at 320 k-points) on 16 vCPUs, summing to 67 s.", "BoltzTraP2, band interpolation and Boltzmann transport (18 atoms, 6 bands, 633 irreducible k-points): 11 s on 4 vCPUs (AMD EPYC).", "Together these used 19 vCPU-minutes."]}}